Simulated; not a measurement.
{"formula": "C8H14O8", "space_group": "P-1", "property": "band gap under pressure", "method": {"name": "r²SCAN+rVV10, from cells of slightly less and more volume with the shape and atoms relaxed, at 0 K", "program": "dft", "known_error": "In our tests of r²SCAN on nine mostly stiff crystals without moments, the gap's dE/d ln V was on average 1.0 eV from the measured one and its dE/dP 7 meV per GPa, though a soft crystal's error per GPa can be many times that."}, "notes": ["Its molecules, chains or layers are only weakly bound to one another, so the modulus, and any slope per GPa, is rough.", "The remaining notes are on the crystal's structure and ground state.", "In a crystal of molecules, the gap in r²SCAN+rVV10 was typically 35 to 45% narrower than by G₀W₀ in our tests."], "caution": "Some of these results are doubtful; see the notes after them.", "values": {"gap_slope_with_pressure_meV_per_GPa": -28.5, "gap_slope_with_log_volume_eV": 0.49, "least_direct_gap_slope_with_log_volume_eV": 0.79, "hydrostatic_bulk_modulus_GPa": 17.2}, "structure": {"cell": {"a": 7.716, "b": 7.961, "c": 9.113, "alpha": 95.5, "beta": 109.23, "gamma": 107.13}, "sites": [["C", "2i", 0.0595, 0.2976, 0.1344], ["C", "2i", 0.0631, 0.2694, 0.5458], ["C", "2i", 0.1157, 0.7812, 0.4121], ["C", "2i", 0.2532, 0.3437, 0.6949], ["C", "2i", 0.278, 0.9609, 0.2727], ["C", "2i", 0.2889, 0.197, 0.7853], ["C", "2i", 0.3803, 0.5056, 0.2272], ["C", "2i", 0.4219, 0.4255, 0.6407], ["H", "2i", -0.0052, 0.4018, 0.1359], ["H", "2i", 0.0177, 0.8181, 0.829], ["H", "2i", 0.0596, 0.2579, 0.0167], ["H", "2i", 0.057, 0.3737, 0.4769], ["H", "2i", 0.0639, 0.1525, 0.473], ["H", "2i", 0.2398, 0.042, 0.1865], ["H", "2i", 0.2717, 0.4605, 0.9041], ["H", "2i", 0.298, 0.8434, 0.2191], ["H", "2i", 0.3437, 0.9751, 0.768], ["H", "2i", 0.3268, 0.7133, 0.8205], ["H", "2i", 0.4105, 0.041, 0.3742], ["H", "2i", 0.3933, 0.5326, 0.5817], ["H", "2i", 0.4257, 0.3231, 0.5539], ["H", "2i", 0.4826, 0.1419, 0.0582], ["O", "2i", 0.1148, 0.9055, 0.3236], ["O", "2i", 0.2441, 0.7171, 0.4514], ["O", "2i", 0.2346, 0.479, 0.795], ["O", "2i", 0.2583, 0.3633, 0.2503], ["O", "2i", 0.2977, 0.2065, 0.9225], ["O", "2i", 0.3085, 0.0668, 0.7009], ["O", "2i", 0.3346, 0.5746, 0.1135], ["O", "2i", 0.3898, 0.8433, 0.8623]], "relaxed_in": "r²SCAN+rVV10", "starting_structure": "a measured one from the Crystallography Open Database"}, "ground_state": {"method": "r²SCAN+rVV10", "program": "dft", "energy_above_hull_meV_per_atom": 160, "band_gap_eV": 5.46, "magnetic_order": "none"}, "notes_on_the_results": {"notes": ["With 2% less and more volume (steps of 0.02 in ln V), and the shape and atoms relaxed, the pressure changes by +0.37 and −0.31 GPa, which is a bulk modulus of 17.2 GPa. Each 1% of volume changes a by 0.27%, b by 0.22% and c by 0.50%, and the angles too.", "The r²SCAN+rVV10 gap changes by −10 meV when squeezed and by +9 meV when stretched, so dE/d ln V is 0.49 eV and dE/dP is −28.5 meV per GPa.", "The least direct gap changes by −16 meV when squeezed and by +15 meV when stretched, so its dE/d ln V is 0.79 eV and its dE/dP is −46.1 meV per GPa.", "A slope of under 1 eV in the volume is within the method's error, so even its sign is unsure.", "The remaining notes are on the crystal's structure and ground state.", "Its volume ends 9% smaller than in the measured structure from which it began. The calculation leaves out thermal and zero-point expansion."]}, "run_times": {"this_property": ["r²SCAN+rVV10 relaxation in a fixed cell, 11 runs (60 atoms, 80 k-points): from 22 s (1 step) to 2.9 min (10 steps) on 16 vCPUs, summing to 17 min.", "r²SCAN+rVV10 single point with band energies, 3 runs (60 atoms, 3×3×3 k-mesh): from 23 s (bands at 84 k-points) to 24 s (bands at 57 k-points) on 16 vCPUs, summing to 71 s.", "Together these used 5.0 vCPU-hours."]}}